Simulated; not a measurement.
{"formula": "TiOCl", "space_group": "Pmmn", "property": "shifts of the vibrations at Γ with pressure", "method": {"name": "harmonic modes at Γ, from force constants by displacements in r²SCAN+U+rVV10, in cells with 2% less and more volume, with the shape and atoms relaxed, in the same magnetic order", "program": "The DFT code, with our own scripts for the modes and their slopes", "known_error": "We haven't tested a magnet's slopes against measurement, but in 14 insulators without moments, half of 62 measured slopes, all under 10 cm⁻¹ per GPa, were met within 0.4."}, "notes": ["A Grüneisen parameter is −d ln ν/d ln V, and a slope is that times the frequency over the bulk modulus, both at zero pressure and 0 K.", "In our tests, two codes' Grüneisen parameters differed by up to 0.15 for lines above 170 cm⁻¹, and mostly by up to 0.4 for those from 90 to 150, and none under 90 was compared. For a line near 90 cm⁻¹ that pressure softens fast, they were −5.9 and −4.4.", "Polar modes are taken at their transverse frequencies.", "The magnetic order lowers the symmetry, and so splits some lines. Their means are given.", "The remaining notes are on the crystal's structure and ground state.", "r²SCAN+U+rVV10 can choose the wrong magnetic order, or give one to a crystal that really has none.", "A U can give moments to a compound with one d electron that really has none, as it does the metal SrVO₃, and VO₂, whose ions really pair."], "values": {"highest_mode_slope_cm-1_per_GPa": 8.0, "highest_mode_gruneisen_parameter": 0.4, "least_gruneisen_parameter_of_modes_from_50_cm-1": -0.6, "modes": [{"frequency_cm-1": 91, "symmetry": "B3g", "allowed_in": "Raman", "gruneisen_parameter": 2.7, "slope_cm-1_per_GPa": 8.3, "kinetic_energy_and_motion": "Cl 100%"}, {"frequency_cm-1": 94, "symmetry": "B2u", "allowed_in": "infrared", "gruneisen_parameter": -0.6, "slope_cm-1_per_GPa": -1.7, "kinetic_energy_and_motion": "Cl 64%, Ti 30%"}, {"frequency_cm-1": 143, "symmetry": "B2g", "allowed_in": "Raman", "gruneisen_parameter": 0.9, "slope_cm-1_per_GPa": 4.5, "kinetic_energy_and_motion": "Cl 57%, Ti 43%"}, {"frequency_cm-1": 201, "symmetry": "Ag", "allowed_in": "Raman", "gruneisen_parameter": 1.08, "slope_cm-1_per_GPa": 7.3, "kinetic_energy_and_motion": "Cl 68%, Ti 32%"}, {"frequency_cm-1": 218, "symmetry": "B3g", "allowed_in": "Raman", "gruneisen_parameter": 0.32, "slope_cm-1_per_GPa": 2.3, "kinetic_energy_and_motion": "Ti 97%"}, {"frequency_cm-1": 258, "symmetry": "B3u", "allowed_in": "infrared", "gruneisen_parameter": 0.45, "slope_cm-1_per_GPa": 3.9, "kinetic_energy_and_motion": "Cl 54%, O 38%"}, {"frequency_cm-1": 281, "symmetry": "B3u", "allowed_in": "infrared", "gruneisen_parameter": 0.38, "slope_cm-1_per_GPa": 3.6, "kinetic_energy_and_motion": "O 46%, Ti 44%; stretches Ti–O"}, {"frequency_cm-1": 291, "symmetry": "B2g", "allowed_in": "Raman", "gruneisen_parameter": 0.71, "slope_cm-1_per_GPa": 6.9, "kinetic_energy_and_motion": "Ti 57%, Cl 43%"}, {"frequency_cm-1": 325, "symmetry": "B1u", "allowed_in": "infrared", "gruneisen_parameter": 0.27, "slope_cm-1_per_GPa": 3.0, "kinetic_energy_and_motion": "Cl 64%, Ti 24%"}, {"frequency_cm-1": 351, "symmetry": "Ag", "allowed_in": "Raman", "gruneisen_parameter": 0.38, "slope_cm-1_per_GPa": 4.4, "kinetic_energy_and_motion": "O 79%; stretches Ti–O"}, {"frequency_cm-1": 420, "symmetry": "B2g", "allowed_in": "Raman", "gruneisen_parameter": 0.15, "slope_cm-1_per_GPa": 2.1, "kinetic_energy_and_motion": "O 100%; stretches Ti–O"}, {"frequency_cm-1": 424, "symmetry": "Ag", "allowed_in": "Raman", "gruneisen_parameter": 0.27, "slope_cm-1_per_GPa": 3.9, "kinetic_energy_and_motion": "Ti 55%, Cl 24%, O 21%"}, {"frequency_cm-1": 426, "symmetry": "B2u", "allowed_in": "infrared", "gruneisen_parameter": 0.72, "slope_cm-1_per_GPa": 10.3, "kinetic_energy_and_motion": "O 78%, Ti 22%; stretches Ti–O"}, {"frequency_cm-1": 488, "symmetry": "B1u", "allowed_in": "infrared", "gruneisen_parameter": -0.1, "slope_cm-1_per_GPa": -1.7, "kinetic_energy_and_motion": "O 72%, Ti 28%; stretches Ti–O"}, {"frequency_cm-1": 598, "symmetry": "B3g", "allowed_in": "Raman", "gruneisen_parameter": 0.4, "slope_cm-1_per_GPa": 8.0, "kinetic_energy_and_motion": "O 97%; stretches Ti–O"}], "bulk_modulus_GPa": 30, "percent_change_of_axes_for_1_percent_of_volume": {"a": 0.11, "b": 0.05, "c": 0.84}}, "measured": ["Measured: bulk modulus 31 GPa (orthorhombic layered oxyhalide, ambient-pressure phase, 300 K, synchrotron x-ray powder diffraction)."], "structure": {"origin_choice": 2, "cell": {"a": 3.414, "b": 3.774, "c": 7.973}, "sites": [["Ti", "2a", 0.25, 0.25, 0.1204], ["O", "2b", 0.25, 0.75, 0.0549], ["Cl", "2b", 0.25, 0.75, 0.6654]], "relaxed_in": "r²SCAN+U+rVV10 (U = 1.4 eV on Ti)", "starting_structure": "a measured one from the Crystallography Open Database"}, "ground_state": {"method": "r²SCAN+U+rVV10", "program": "dft", "energy_above_hull_meV_per_atom": 0, "magnetic_order": "antiferromagnetic"}, "notes_on_the_results": {"notes": ["A separate calculation of its harmonic spectrum, by frozen waves, found no imaginary mode at its own wavevectors."]}, "run_times": {"this_property": ["r²SCAN+U+rVV10 relaxation in a fixed cell, 7 runs (12 atoms, 192 k-points, spin-polarised): from 20 s (2 steps) to 41 s (4 steps) on 16 vCPUs (AMD EPYC), summing to 3.6 min.", "r²SCAN+U+rVV10 finite-difference Γ-point phonons with their ground state, 3 runs (12 atoms, 96 k-points, spin-polarised): 5.1 to 8.4 min each on 16 vCPUs (Intel Xeon), summing to 20 min.", "Together these used 6.2 vCPU-hours."]}}